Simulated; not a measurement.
{"formula": "MnRh4Zn5", "space_group": "C2/m", "property": "core-level shift in X-ray photoemission", "of": {"line": "Rh 3d", "reference": "rhodium, in space group 225"}, "method": {"name": "r²SCAN without spin–orbit coupling, with a core electron lifted to the Fermi level on one atom in a supercell of 80 atoms, and the valence electrons relaxed (ΔSCF). Our own script subtracts the reference crystal's result", "program": "VASP 6.6.1", "known_error": "Our only tests on magnets were ten lines of Fe, Co, Ni, NiO, Co₃Sn₂S₂, CuBi₂O₄ and VN (to which r²SCAN gives moments), of which divalent Cu's lay 1.5 eV below the measured one, and the others from 0.7 below to 0.4 above, while in ionic oxides without moments most lines were about 1 eV too high."}, "notes": ["The sites of Rh are numbered as the structure lists them, and a value without a site is the mean over its atoms.", "A positive shift is a higher binding energy than the reference's. The initial-state part is from the level's depth in the ground state, and the screening part is positive where the hole is screened less well than in the reference. Satellites, vibrations and surfaces are left out.", "The level's depth is from the crystal's own cell, and the screening part from two runs of the supercell with the same settings, with the hole and without. There the hole's atom is a species of its own, and the others may have softer PAW files.", "The reference was calculated at its measured structure.", "The remaining notes are on the crystal's structure and ground state.", "r²SCAN can give a metal moments that are too large, or that the real one lacks, and can choose the wrong order."], "structure": {"cell": {"a": 12.869, "b": 4.224, "c": 5.18, "beta": 106.77}, "sites": [["Mn", "2a", 0, 0, 0], ["Rh", "4i", 0.2003, 0, 0.3014], ["Rh", "4i", 0.4041, 0, 0.1276], ["Zn", "2c", 0, 0, 0.5], ["Zn", "4i", 0.2043, 0, 0.8069], ["Zn", "4i", 0.3962, 0, 0.6202]], "relaxed_in": "r²SCAN", "starting_structure": "a calculated one from the Alexandria database"}, "values": {"binding_energy_from_the_fermi_level_eV": 306.56, "binding_energy_shift_eV": -0.64, "initial_state_part_eV": -0.94, "screening_part_eV": 0.3, "binding_energy_from_the_fermi_level_by_site_eV": {"Rh1": 306.5, "Rh2": 306.62}, "binding_energy_shift_by_site_eV": {"Rh1": -0.7, "Rh2": -0.58}, "initial_state_part_by_site_eV": {"Rh1": -1.0, "Rh2": -0.88}, "screening_part_by_site_eV": {"Rh1": 0.3, "Rh2": 0.29}, "counted_from": "the Fermi level", "reference_counted_from": "the Fermi level"}, "ground_state": {"method": "r²SCAN", "program": "our DFT code", "energy_above_hull_meV_per_atom": 10, "magnetic_order": "antiferromagnetic"}, "notes_on_the_results": {"notes": ["The spins were started in the crystal's antiferromagnetic order. The reference, rhodium, is calculated with no moments allowed, so any shift includes what the moments themselves do."]}, "run_times": {"this_property": ["VASP, r²SCAN ground state with its core levels, 2 runs: 19 s (1 atom, 25×25×25 k-mesh) and 58 min (20 atoms, 336 k-points, spin-polarised) on 16 vCPUs (AMD EPYC).", "VASP, r²SCAN ΔSCF core-level binding energy from a ground state and a core-hole run, 3 runs: from 7.0 min (27 atoms, 4×4×4 k-mesh) to 1.8 h (80 atoms, 24 k-points, spin-polarised) on 16 vCPUs (AMD EPYC), summing to 3.4 h.", "Together these used 70 vCPU-hours.", "Its runs, timed or not, include those on its reference."]}}